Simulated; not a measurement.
{"formula": "Mg2InGa9", "space_group": "P4/mmm", "property": "electric field gradients and quadrupole couplings", "method": {"name": "r²SCAN", "program": "dft", "known_error": "In our tests on 74 crystals, 83 quadrupole couplings of various elements lay typically 10% from the measured ones, and within 25% four times in five, though small ones can be far off."}, "notes": ["The gradients are for atoms at rest. Vzz is the tensor's principal value of largest size. A coupling is the size of eQVzz/h, for the isotope's tabulated quadrupole moment Q (Stone, IAEA, INDC(NDS)-0833, 2021). A site's number counts its element's sites in the structure's order.", "Spin–orbit coupling is left out, which can move the gradients at and beside In. In our tests it moved some heavy elements' by next to nothing, and Bi's in Bi₂Se₃ by over half."], "caution": "Some of these results are doubtful; see the notes after them.", "values": {"sites": {"Mg": {"Vzz_1e21_V_per_m2": null}, "In": {"Vzz_1e21_V_per_m2": 3.32, "asymmetry": 0.0, "isotope": "115In", "quadrupole_coupling_size_MHz": 62.0, "highest_NQR_line_MHz": 10.3}, "Ga1": {"Vzz_1e21_V_per_m2": 1.56, "asymmetry": 0.0, "Vzz_axis": "along c", "isotope": "69Ga", "quadrupole_coupling_size_MHz": 6.44, "highest_NQR_line_MHz": 3.22}, "Ga2": {"Vzz_1e21_V_per_m2": 2.36, "asymmetry": 0.04, "Vzz_axis": "at right angles to c", "isotope": "69Ga", "quadrupole_coupling_size_MHz": 9.76, "highest_NQR_line_MHz": 4.88}, "Ga3": {"Vzz_1e21_V_per_m2": 3.11, "asymmetry": 0.0, "Vzz_axis": "along c", "isotope": "69Ga", "quadrupole_coupling_size_MHz": 12.9, "highest_NQR_line_MHz": 6.43}, "Ga4": {"Vzz_1e21_V_per_m2": -1.47, "asymmetry": 0.61, "Vzz_axis": "at right angles to c", "isotope": "69Ga", "quadrupole_coupling_size_MHz": 6.06, "highest_NQR_line_MHz": 3.22}}}, "structure": {"cell": {"a": 4.17, "c": 12.847}, "sites": [["Mg", "2g", 0, 0, 0.3399], ["In", "1a", 0, 0, 0], ["Ga", "1c", 0.5, 0.5, 0], ["Ga", "2e", 0, 0.5, 0.5], ["Ga", "2h", 0.5, 0.5, 0.3395], ["Ga", "4i", 0, 0.5, 0.1776]], "relaxed_in": "r²SCAN", "starting_structure": "a calculated one from the Alexandria database"}, "ground_state": {"method": "r²SCAN", "program": "dft", "energy_above_hull_meV_per_atom": 104, "magnetic_order": "none"}, "notes_on_the_results": {"notes": ["In 10²¹ V/m², Vzz comes out as −0.07 (asymmetry 0.00) at Mg. That isn't given as a value, since it changes much with the k-points.", "At Ga2, a coarser mesh of k-points changes the gradient by 12%.", "By Löwdin's projections, Ga1's p orbital along the axis of Vzz holds 0.56 electrons, and the two across it 0.61 each on average; Ga2's p orbital along the axis of Vzz holds 0.62 electrons, and the two across it 0.79 each on average; Ga3's p orbital along the axis of Vzz holds 0.61 electrons, and the two across it 0.79 each on average. These counts move charge from anions to cations, so they compare only between sites with like neighbours, and to about 0.03 electron. In our tests an imbalance of under 0.2 electron followed the gradient poorly.", "At In, a coarser mesh of k-points may change the gradient by up to a quarter, or by 0.04 × 10²¹ V/m² where it is small."]}, "run_times": {"this_property": ["r²SCAN single point with electric field gradients (12 atoms, 864 k-points): 11 s on 16 vCPUs (AMD EPYC).", "r²SCAN single point with electric field gradients (12 atoms, 392 k-points): 25 s on 4 vCPUs (AMD EPYC).", "r²SCAN single point (12 atoms, 392 k-points): 30 s on 4 vCPUs (AMD EPYC).", "Together these used 6.6 vCPU-minutes."]}}